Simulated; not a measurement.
{"material": "amorphous Al₅₀Hf₂₉Sc₂₁ oxide", "nominal_atomic_percent": {"Al": 18.9, "Hf": 10.96, "O": 62.19, "Sc": 7.94}, "how_its_cells_were_made": "The learned potential PET-MAD-S 1.6 cooled 6 melts of about 100 atoms (starting temperature 4100 to 4500 K) at 90 to 98 K/ps, with its pressure corrected to DFT's, to 45% of their starting temperature, and then to 300 K in a few ps. VASP, in r²SCAN+rVV10 without spin, then relaxed each glass's atoms and volume at 0 K. Springs kept the hot anions from pairing. So fast a quench leaves more disorder than a real glass has, and the composition may really crystallise or unmix.", "cell": "Number 4 of 6. One cell's values scatter about the glass's.", "atoms_in_the_cell": {"Al": 20, "Hf": 11, "O": 64, "Sc": 8}, "structure": {"method": "A learned potential's quench, last relaxed in r²SCAN+rVV10 by our DFT code.", "cubic_cell_side_angstrom": 10.569, "positions_angstrom": {"Al": [[3.77, 7.35, 0.91], [10.44, 6.86, 4.52], [5.95, 2.16, 9.63], [8.54, 6.69, 2.43], [5.32, 0.32, 7.57], [2.08, 10.17, 6.23], [2.17, 6.62, 6.76], [1.55, 3.3, 1.52], [9.89, 2.01, 2.75], [5.58, 3.0, 6.99], [5.23, 5.41, 5.88], [3.73, 3.5, 4.01], [7.85, 5.6, 6.34], [7.74, 4.19, 9.22], [0.2, 1.71, 7.37], [3.91, 5.17, 8.93], [4.17, 2.72, 1.16], [0.02, 9.9, 3.83], [2.32, 0.88, 3.26], [1.25, 3.68, 5.98]], "Hf": [[5.8, 5.17, 0.99], [0.64, 6.75, 0.96], [9.37, 1.95, 10.16], [8.03, 8.35, 5.52], [2.65, 2.06, 8.92], [1.48, 10.18, 0.45], [8.65, 6.95, 9.25], [6.66, 1.17, 1.9], [5.84, 8.68, 3.05], [7.11, 3.84, 3.69], [3.13, 6.3, 3.88]], "O": [[8.94, 3.36, 3.41], [2.46, 6.9, 2.05], [4.89, 4.69, 7.48], [8.04, 8.87, 9.6], [3.92, 10.55, 6.18], [5.16, 1.31, 0.55], [1.09, 4.87, 0.67], [6.43, 0.49, 9.02], [5.25, 7.02, 1.9], [2.29, 4.31, 4.68], [6.2, 9.24, 5.06], [6.76, 3.13, 8.29], [10.5, 2.56, 1.09], [4.96, 3.67, 10.31], [7.16, 5.63, 10.19], [1.51, 6.82, 5.0], [0.57, 10.54, 7.11], [4.25, 6.0, 10.47], [6.86, 9.63, 1.29], [8.96, 6.22, 5.18], [2.61, 4.04, 9.05], [5.39, 0.01, 2.99], [10.57, 6.55, 9.51], [3.79, 6.47, 5.93], [0.05, 9.47, 2.07], [2.56, 2.18, 0.47], [8.66, 0.95, 1.56], [6.47, 6.77, 6.07], [8.41, 10.16, 6.21], [1.75, 8.25, 10.55], [9.98, 8.54, 4.72], [1.62, 10.37, 4.51], [10.2, 2.8, 6.06], [5.05, 9.12, 8.0], [3.24, 3.94, 2.2], [9.09, 1.35, 8.02], [7.75, 7.98, 3.35], [6.97, 1.79, 3.92], [6.91, 4.24, 5.71], [6.34, 1.31, 6.44], [10.12, 10.46, 10.11], [1.09, 5.14, 7.03], [10.26, 6.41, 2.83], [9.41, 3.92, 9.58], [4.3, 8.72, 10.56], [0.62, 2.31, 9.03], [7.45, 2.63, 0.03], [2.61, 10.38, 1.96], [2.44, 8.52, 6.83], [8.84, 7.91, 7.4], [1.15, 2.19, 3.04], [5.8, 3.29, 2.16], [2.94, 6.61, 8.39], [1.96, 2.26, 6.9], [4.56, 1.89, 8.2], [3.75, 1.81, 3.49], [8.23, 5.41, 7.97], [2.49, 10.55, 9.26], [4.84, 5.08, 4.09], [4.11, 8.09, 4.02], [9.59, 0.75, 4.03], [9.07, 7.34, 0.85], [4.69, 2.95, 5.44], [7.37, 5.41, 2.39]], "Sc": [[8.44, 1.48, 5.64], [3.12, 8.59, 8.88], [5.18, 0.99, 4.77], [0.67, 4.64, 9.08], [8.89, 9.51, 0.94], [4.58, 8.41, 6.03], [9.3, 9.91, 8.03], [6.07, 9.41, 9.95]]}}, "density": {"method": "The volume that VASP's r²SCAN+rVV10 gave after the learned potential's quench.", "known_error": "It was 4% from the measured density (root mean square) in 45 oxide glasses and dense films.", "g_per_cm3": 5.47}, "thermal_conductivity": {"method": "Calculated by the harmonic theory of Allen and Feldman, in r²SCAN+rVV10 without spin, by our plane-wave PAW DFT code. That relaxed the cell's atoms again at its volume, to 0.003 eV/Å, and found its force constants by perturbation theory, at 500 eV and Γ. They were interpolated to 4×4×4 wavevectors, with the long-ranged forces of the Born charges. A mode's diffusivity sums its couplings to the others by the heat flux, and we gave that sum's delta function a Gaussian's standard deviation of 1.3 meV, which is four spacings of the lower half of the modes. The modes have Bose–Einstein statistics, and the structure is frozen at every temperature. Anharmonicity, the long free paths of sound waves, any electrons' heat and a film's interfaces are left out.", "known_error": "It usually reads low, and it failed its check on films. For about 55 bulk oxide glasses at room temperature, it gave a median 0.8 of the measured value, and 0.65 to 1.1 for eight in ten. About a quarter of those were measured as diffusivities, which we multiplied by our own heat capacities. For 19 oxide and nitride films the median was 0.8 too, but that range was 0.5 to 1.6, and it predicted the changes between one laboratory's films no better than assuming none. In–Zn and In–Ga–Zn oxides read 0.45 to 0.75, and no oxide of Hf or Zr could be checked. Other temperatures are nearly unchecked, and the cold values can be much lower still, as Si₃N₄'s was at 100 K.", "cautions": ["Some of these results are doubtful; see the notes after them."], "at_300_k_w_per_m_k": 1.01, "along_x_y_and_z_at_300_k_w_per_m_k": [0.961, 1.02, 1.06], "by_temperature_w_per_m_k": {"100 K": 0.418, "150 K": 0.629, "200 K": 0.796, "250 K": 0.922, "300 K": 1.01, "400 K": 1.13, "500 K": 1.2, "600 K": 1.24}, "notes_on_the_results": {"cautions": ["In this cell, some interpolated modes away from Γ are imaginary, and are left out."]}}, "dielectric_response": {"method": "Perturbation theory in r²SCAN+rVV10 by our DFT code, on a shifted 2×2×2 mesh, with the ions' part from the harmonic modes at Γ. One soft mode can dominate that part in a cell.", "known_error": "These weren't themselves checked against measurements. In 356 oxide cells both constants were a median 2% above those of a method in VASP, whose static constant erred by about 25% against measured oxides. That one was 1.6 to 1.8 times too high for five of nine films with much La or Zr, and only 0.4 to 0.6 of the four highest measured constants, those of Nb₂O₅, SrTa₂O₆, LaLuO₃ and a bismuth borate.", "electronic_dielectric_constant": 3.6, "static_dielectric_constant": 13.7, "mean_born_charges_e": {"Al": 2.9, "Hf": 4.65, "O": -2.15, "Sc": 3.59}}, "run_times": ["r²SCAN+rVV10 relaxation, perturbation theory with a field and Allen–Feldman sums in our DFT code (103 atoms): 600 s on 16 vCPUs (AMD EPYC)."]}